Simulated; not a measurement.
{"property": "how strain changes a point defect's energies", "host": "rock-salt ZrN", "formula": "ZrN", "defect": "Ag on a site of Zr", "symbol": "Ag_Zr", "method": "Plane-wave PAW DFT, in a supercell of 128 sites with 6×6×6 k-points, Methfessel–Paxton smearing of 0.2 eV and the defect's own symmetry, at 0 K and without vibrations, dispersion or spin–orbit coupling. It started on that site and was rattled and relaxed, and no other site was searched. PBEsol relaxed the atoms to 0.005 eV/Å without strain, and to 0.01 at each strain of the series. r²SCAN and RPBE each moved the atoms again, without strain. Each method has its own lattice and elastic constants, and its cutoff's middle is 510 eV in PBEsol, 570 eV in r²SCAN and 510 eV in RPBE. Each relaxed cell was searched for lower electronic states of that symmetry. A strained one starts from the unstrained structure and magnetic order, so another form may come lower under strain. Dipoles come from the stress less the perfect supercell's, averaged over the defect's own symmetry.", "known_error": "On about 4×4×4 k-points the main method (PBEsol, or RPBE in Fe, Co and Ni) missed 63 measured volumes of solutes and vacancies in elemental metals by just over 25% of their mean size on average, with every clear sign right, which narrowly fails a mark that was set beforehand. It was worst in iron and for both vacancies that were checked, whose contractions came out about twice the measured ones. No compound was checked. The series' departures from straight lines depend on the k-mesh, and are unsure.", "definitions": "Strain and stress are positive in tension. The conventional cell's a lies along x and its b in the plane of x and y, and tensors are listed as xx, yy, zz, yz, xz and xy. The elastic dipole is minus the formation energy's slope in the strain, with the atoms' chemical potentials fixed. The relaxation volume is that energy's slope in the pressure, where 1 Å³ is 6.24 meV/GPa. It's the crystal's change of volume at a fixed number of sites. An atom's listed neighbours are only its nearest, and may leave out bonds that are over about a tenth longer. Under biaxial strain the crystal is a film on the named plane with a free face, and under uniaxial stress a bar along the named direction with free sides, both by linear elasticity.", "notes": [], "host_crystal": {"space_group": "Fm-3m", "a_b_c_Å": {"PBEsol": [4.552, 4.552, 4.552], "r²SCAN": [4.586, 4.586, 4.586], "RPBE": [4.619, 4.619, 4.619]}, "volume_per_atom_Å3": {"PBEsol": 11.79, "r²SCAN": 12.06, "RPBE": 12.32}, "bulk_modulus_GPa": {"PBEsol": 269, "r²SCAN": 262, "RPBE": 237}, "elastic_constants_in_PBEsol_GPa": {"C11": 582, "C12": 112, "C44": 124}}, "structure_in_PBEsol": {"point_group_within_0.04_Å": "m-3m", "in_words": "One Ag has 6 N at 2.40 Å, and lies on a site of Zr, which in the perfect crystal has 6 neighbours at a mean 2.28 Å.", "nearest_atoms_Å": ["Ag 0.00 0.00 0.00", "N 2.40 0.00 0.00", "N 0.00 0.00 -2.40", "N 0.00 0.00 2.40", "N 0.00 -2.40 0.00", "N 0.00 2.40 0.00", "N -2.40 0.00 0.00"]}, "Bader_charges_and_volumes_in_PBEsol": "Ag +0.39 e and 14.5 Å³; the perfect host's N -1.87 e and 12.0 Å³; the perfect host's Zr +1.87 e and 11.6 Å³", "elastic_dipole_eV": {"PBEsol": [3.9, 3.9, 3.9, 0.0, 0.0, 0.0], "r²SCAN": [4.1, 4.1, 4.1, 0.0, 0.0, 0.0], "RPBE": [4.6, 4.6, 4.6, 0.0, 0.0, 0.0]}, "relaxation_volume_Å3": {"PBEsol": 2.3, "r²SCAN": 2.5, "RPBE": 3.1}, "slopes_of_the_formation_energy": {"meV_per_%_of_biaxial_strain": {"(0 0 1)": {"PBEsol": -63, "r²SCAN": -64, "RPBE": -71}}, "meV_per_%_of_strain_under_uniaxial_stress": {"[1 0 0]": {"PBEsol": -26, "r²SCAN": -27, "RPBE": -29}}}, "agreement_of_the_methods": "Each of the defect's volumes and slopes has 3 methods. Of the 3 that aren't close to zero, they agree on every sign, and their range is a median 12% of the largest size.", "series_in_PBEsol": {"hydrostatic_pressure": {"volume_change_%": [-1.5, 0.0, 1.5], "pressure_GPa": [4.17, 0.0, -3.89], "defect": {"change_in_formation_energy_meV": [58, 0, -60], "mean_distance_from_Ag_to_its_6_nearest_N_Å": [2.388, 2.402, 2.417]}}, "biaxial_strain_on_(0 0 1)": {"strain_%": [-2.0, -1.0, 0.0, 1.0, 2.0], "stress_GPa": [-14.84, -6.95, 0.0, 6.1, 11.43], "volume_change_per_unit_strain": 1.61, "defect": {"change_in_formation_energy_meV": [81, 51, 0, -75, -172], "mean_distance_from_Ag_to_its_6_nearest_N_Å": [2.373, 2.387, 2.402, 2.418, 2.436]}}, "uniaxial_stress_along_[1 0 0]": {"strain_%": [-1.0, 0.0, 1.0], "stress_GPa": [-5.77, 0.0, 5.15], "volume_change_per_unit_strain": 0.68, "defect": {"change_in_formation_energy_meV": [18, 0, -34], "mean_distance_from_Ag_to_its_6_nearest_N_Å": [2.396, 2.402, 2.409]}}}, "run_times": ["PBEsol relaxation, in the DFT code (128 atoms): 136 s on 32 vCPUs (Intel Xeon).", "PBEsol relaxation and search for lower states of the perfect supercell, in the DFT code (128 atoms): 114 s on 32 vCPUs (Intel Xeon).", "PBEsol relaxation and search for lower states, in the DFT code (128 atoms): 187 s on 32 vCPUs (AMD EPYC).", "PBEsol relaxations and searches for lower states under strain of the perfect supercell, in the DFT code, 3 runs (128 atoms): 236 to 870 s each on 32 vCPUs (AMD EPYC, Intel Xeon).", "PBEsol relaxations and searches for lower states under strain, in the DFT code, 3 runs (128 atoms): 491 to 2,179 s each on 32 vCPUs (AMD EPYC, Intel Xeon).", "r²SCAN relaxation and search for lower states of the perfect supercell, in the DFT code (128 atoms): 167 s on 32 vCPUs (Intel Xeon).", "r²SCAN relaxation and search for lower states, in the DFT code (128 atoms): 352 s on 32 vCPUs (Intel Xeon).", "RPBE relaxation and search for lower states of the perfect supercell, in the DFT code (128 atoms): 165 s on 32 vCPUs (Intel Xeon).", "RPBE relaxation and search for lower states, in the DFT code (128 atoms): 263 s on 32 vCPUs (Intel Xeon)."]}